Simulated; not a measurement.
{"series": "HfO2 with n Ca on cation sites and n anion vacancies, in a cell of 32 formula units, as a (001) film at -2% strain", "what_changes": "the number n", "about": "These values are gathered from the members' own records, and the series may have further members that aren't given here. A pair of members is compared in the methods that have both. The methods disagree on it if two put it in opposite orders, each by more than any stated margin, and it's otherwise too close to tell if one is within that margin. Signs are counted likewise. A percentage is null where the mean size is within the margin. Agreement between methods doesn't show that they're right.", "quantities": [{"quantity": "the monoclinic (P2₁/c) phase's energy over that of the polar phase in the film's named orientation, in meV per formula unit", "methods_and_checks": ["DFT, from structures that the learned potential PET-MAD proposed. Each semilocal functional has its own relaxations, and any other method is a single point on those of r²SCAN+rVV10. A film is a bulk cell, strained from its own composition's stress-free polar phase. This phase takes its lowest orientation on that plane in r²SCAN+rVV10, while the polar one that it's set against isn't turned. The other methods mostly keep that orientation, which needn't be their lowest. The nearest checks against measurements follow, for r²SCAN+rVV10. The tetragonal phase's energy over the monoclinic's at 0 K, against the heats of that change in hot HfO2 and ZrO2: 28% too high on 2 values (mark 30%); the change is 98% off. This missed our marks. Whether the dopants with which one lab found a high remanent polarisation (Y, La, Sr, Ba, Nd, Sm and Er) favour polar over monoclinic HfO2, at 6.25%, more than those with a low one (Al, Ga, In, Mg, Co and Ni): 42 of 42 pairs go the right way. This met our marks. The order within either group wasn't tested. Which way HfO2's phases move with more Y, Sr, Ba, Mg or Ce, against experiment: 5 of 6 go the right way. This met our marks. The wrong one is Mg's."], "members": [{"member": "n = 0 (Hf32O64)", "r²SCAN+rVV10": -36.4, "r²SCAN": -52.6, "PBEsol": -51.6, "LDA": -40.5, "HSE06": -56.7, "RPA@r²SCAN": -33.0}, {"member": "n = 1 (Hf31CaO63)", "r²SCAN+rVV10": -26.9, "r²SCAN": -42.7, "PBEsol": -41.6, "LDA": -30.2, "HSE06": -47.1}, {"member": "n = 2 (Hf30Ca2O62)", "r²SCAN": -25.6, "PBEsol": -25.6, "LDA": -14.3, "HSE06": -31.3}]}, {"quantity": "the tetragonal (P4₂/nmc) phase's energy over that of the polar phase in the film's named orientation, in meV per formula unit", "methods_and_checks": ["DFT, from structures that the learned potential PET-MAD proposed. Each semilocal functional has its own relaxations, and any other method is a single point on those of r²SCAN+rVV10. A film is a bulk cell, strained from its own composition's stress-free polar phase. This phase takes its lowest orientation on that plane in r²SCAN+rVV10, while the polar one that it's set against isn't turned. The other methods mostly keep that orientation, which needn't be their lowest. The nearest checks against measurements follow, for r²SCAN+rVV10. The tetragonal phase's energy over the monoclinic's at 0 K, against the heats of that change in hot HfO2 and ZrO2: 28% too high on 2 values (mark 30%); the change is 98% off. This missed our marks. Whether the dopants with which one lab found a high remanent polarisation (Y, La, Sr, Ba, Nd, Sm and Er) favour polar over monoclinic HfO2, at 6.25%, more than those with a low one (Al, Ga, In, Mg, Co and Ni): 42 of 42 pairs go the right way. This met our marks. The order within either group wasn't tested. Which way HfO2's phases move with more Y, Sr, Ba, Mg or Ce, against experiment: 5 of 6 go the right way. This met our marks. The wrong one is Mg's."], "members": [{"member": "n = 0 (Hf32O64)", "r²SCAN+rVV10": 74.9, "r²SCAN": 77.1, "PBEsol": 68.4, "LDA": 60.4, "HSE06": 61.9, "RPA@r²SCAN": 68.8}, {"member": "n = 1 (Hf31CaO63)", "r²SCAN+rVV10": 56.5, "r²SCAN": 60.7, "PBEsol": 51.0, "LDA": 39.4, "HSE06": 50.0}, {"member": "n = 2 (Hf30Ca2O62)", "note": "Its own record lists a doubt. The cell that is listed as tetragonal is so only on average. It has distorted with the cell's own period, and only 36% of the Hf and Zr that could have eight bonds keep them. An undistorted tetragonal phase would lie higher.", "r²SCAN": -4.0, "PBEsol": -7.6, "LDA": -14.5, "HSE06": -10.7}]}, {"quantity": "the best-oriented polar phase's energy over that of the polar phase in the film's named orientation, in meV per formula unit", "methods_and_checks": ["DFT, from structures that the learned potential PET-MAD proposed. Each semilocal functional has its own relaxations, and any other method is a single point on those of r²SCAN+rVV10. A film is a bulk cell, strained from its own composition's stress-free polar phase. This phase takes its lowest orientation on that plane in r²SCAN+rVV10, while the polar one that it's set against isn't turned. The other methods mostly keep that orientation, which needn't be their lowest. The nearest checks against measurements follow, for r²SCAN+rVV10. The tetragonal phase's energy over the monoclinic's at 0 K, against the heats of that change in hot HfO2 and ZrO2: 28% too high on 2 values (mark 30%); the change is 98% off. This missed our marks. Whether the dopants with which one lab found a high remanent polarisation (Y, La, Sr, Ba, Nd, Sm and Er) favour polar over monoclinic HfO2, at 6.25%, more than those with a low one (Al, Ga, In, Mg, Co and Ni): 42 of 42 pairs go the right way. This met our marks. The order within either group wasn't tested. Which way HfO2's phases move with more Y, Sr, Ba, Mg or Ce, against experiment: 5 of 6 go the right way. This met our marks. The wrong one is Mg's."], "members": [{"member": "n = 0 (Hf32O64)", "r²SCAN+rVV10": -24.0, "r²SCAN": -22.9, "PBEsol": -22.9, "LDA": -24.3, "HSE06": -34.7, "RPA@r²SCAN": -24.8}, {"member": "n = 1 (Hf31CaO63)", "r²SCAN+rVV10": -25.2, "r²SCAN": -24.2, "PBEsol": -24.1, "LDA": -25.4, "HSE06": -34.7}, {"member": "n = 2 (Hf30Ca2O62)", "r²SCAN+rVV10": -25.2, "r²SCAN": -24.4, "PBEsol": -24.0, "LDA": -25.3, "HSE06": -33.4}], "agreement": {"margin": 2.0, "all methods": {"on_each_member's_sign": {"agree": 3, "disagree": 0}, "on_each_pair's_order": {"agree": 0, "disagree": 0, "too_close_to_tell": 3}}, "r²SCAN against r²SCAN+rVV10": {"on_each_member's_sign": {"agree": 3, "disagree": 0}, "on_each_pair's_order": {"agree": 0, "disagree": 0, "too_close_to_tell": 3}, "mean_difference": 0.967, "mean_absolute_difference_as_percent_of_the_mean_size": 3.9, "mean_absolute_difference_in_changes_between_members_as_percent_of_their_mean_size": null}, "PBEsol against r²SCAN+rVV10": {"on_each_member's_sign": {"agree": 3, "disagree": 0}, "on_each_pair's_order": {"agree": 0, "disagree": 0, "too_close_to_tell": 3}, "mean_difference": 1.13, "mean_absolute_difference_as_percent_of_the_mean_size": 4.6, "mean_absolute_difference_in_changes_between_members_as_percent_of_their_mean_size": null}, "LDA against r²SCAN+rVV10": {"on_each_member's_sign": {"agree": 3, "disagree": 0}, "on_each_pair's_order": {"agree": 0, "disagree": 0, "too_close_to_tell": 3}, "mean_difference": -0.2, "mean_absolute_difference_as_percent_of_the_mean_size": 0.8, "mean_absolute_difference_in_changes_between_members_as_percent_of_their_mean_size": null}, "HSE06 against r²SCAN+rVV10": {"on_each_member's_sign": {"agree": 3, "disagree": 0}, "on_each_pair's_order": {"agree": 0, "disagree": 0, "too_close_to_tell": 3}, "mean_difference": -9.47, "mean_absolute_difference_as_percent_of_the_mean_size": 38.2, "mean_absolute_difference_in_changes_between_members_as_percent_of_their_mean_size": null}}}, {"quantity": "the polar phase's gap, in eV", "methods_and_checks": ["DFT, from structures that the learned potential PET-MAD proposed. Each semilocal functional has its own relaxations, and any other method is a single point on those of r²SCAN+rVV10. A film is a bulk cell, strained from its own composition's stress-free polar phase. The gap counts a defect's level. The nearest checks against measurements follow. The HSE06 gap, against a film of Hf0.5Zr0.5O2: 6% too high on 1 value (mark 10%). This met our marks."], "members": [{"member": "n = 0 (Hf32O64)", "r²SCAN+rVV10": 4.96, "r²SCAN": 4.97, "PBEsol": 4.35, "LDA": 4.32, "HSE06": 6.13, "G₀W₀@r²SCAN": 6.52}, {"member": "n = 1 (Hf31CaO63)", "r²SCAN+rVV10": 4.07, "r²SCAN": 4.16, "PBEsol": 3.66, "LDA": 3.6, "HSE06": 5.24}, {"member": "n = 2 (Hf30Ca2O62)", "r²SCAN+rVV10": 4.04, "r²SCAN": 4.12, "PBEsol": 3.62, "LDA": 3.59, "HSE06": 5.2}], "agreement": {"margin": 0.03, "all methods": {"on_each_member's_sign": {"agree": 3, "disagree": 0}, "on_each_pair's_order": {"agree": 2, "disagree": 0, "too_close_to_tell": 1}}, "r²SCAN against r²SCAN+rVV10": {"on_each_member's_sign": {"agree": 3, "disagree": 0}, "on_each_pair's_order": {"agree": 2, "disagree": 0, "too_close_to_tell": 1}, "mean_difference": 0.06, "mean_absolute_difference_as_percent_of_the_mean_size": 1.4, "mean_absolute_difference_in_changes_between_members_as_percent_of_their_mean_size": 8.7}, "PBEsol against r²SCAN+rVV10": {"on_each_member's_sign": {"agree": 3, "disagree": 0}, "on_each_pair's_order": {"agree": 2, "disagree": 0, "too_close_to_tell": 1}, "mean_difference": -0.48, "mean_absolute_difference_as_percent_of_the_mean_size": 11.0, "mean_absolute_difference_in_changes_between_members_as_percent_of_their_mean_size": 21.7}, "LDA against r²SCAN+rVV10": {"on_each_member's_sign": {"agree": 3, "disagree": 0}, "on_each_pair's_order": {"agree": 2, "disagree": 0, "too_close_to_tell": 1}, "mean_difference": -0.52, "mean_absolute_difference_as_percent_of_the_mean_size": 11.9, "mean_absolute_difference_in_changes_between_members_as_percent_of_their_mean_size": 20.7}, "HSE06 against r²SCAN+rVV10": {"on_each_member's_sign": {"agree": 3, "disagree": 0}, "on_each_pair's_order": {"agree": 2, "disagree": 0, "too_close_to_tell": 1}, "mean_difference": 1.17, "mean_absolute_difference_as_percent_of_the_mean_size": 26.8, "mean_absolute_difference_in_changes_between_members_as_percent_of_their_mean_size": 1.1}}}, {"quantity": "the barrier to uniform reversal by the tetragonal structure, in meV per formula unit", "methods_and_checks": ["DFT, from structures that the learned potential PET-MAD proposed. Each semilocal functional has its own relaxations, and any other method is a single point on those of r²SCAN+rVV10. A film is a bulk cell, strained from its own composition's stress-free polar phase. A barrier is its top over the starting state, so it leaves out the larger climb from any lower structure on the way. Barriers have no measured values. The nearest checks against measurements follow, for r²SCAN+rVV10. The steepest slope of a uniform reversal's energy against its polarisation, on the route where it's least, against the coercive fields along c of (111) HfO2 films with Ce, Y or Zr: 7.7 times as large on 5 values (mark 50%). This missed our marks. Films switch by nuclei and moving walls."], "members": [{"member": "n = 0 (Hf32O64)", "r²SCAN+rVV10": 90.6, "r²SCAN": 90.0, "PBEsol": 83.0, "LDA": 80.6, "HSE06": 81.9, "RPA@r²SCAN": 85.4}, {"member": "n = 1 (Hf31CaO63)", "r²SCAN+rVV10": 69.6, "r²SCAN": 69.7, "PBEsol": 63.5, "LDA": 60.3, "HSE06": 62.3}, {"member": "n = 2 (Hf30Ca2O62)", "r²SCAN+rVV10": 61.1, "r²SCAN": 62.5, "PBEsol": 55.3, "LDA": 50.4, "HSE06": 55.0}], "agreement": {"margin": 2.0, "all methods": {"on_each_member's_sign": {"agree": 3, "disagree": 0}, "on_each_pair's_order": {"agree": 3, "disagree": 0}}, "r²SCAN against r²SCAN+rVV10": {"on_each_member's_sign": {"agree": 3, "disagree": 0}, "on_each_pair's_order": {"agree": 3, "disagree": 0}, "mean_difference": 0.3, "mean_absolute_difference_as_percent_of_the_mean_size": 0.9, "mean_absolute_difference_in_changes_between_members_as_percent_of_their_mean_size": 6.8}, "PBEsol against r²SCAN+rVV10": {"on_each_member's_sign": {"agree": 3, "disagree": 0}, "on_each_pair's_order": {"agree": 3, "disagree": 0}, "mean_difference": -6.5, "mean_absolute_difference_as_percent_of_the_mean_size": 8.8, "mean_absolute_difference_in_changes_between_members_as_percent_of_their_mean_size": 6.1}, "LDA against r²SCAN+rVV10": {"on_each_member's_sign": {"agree": 3, "disagree": 0}, "on_each_pair's_order": {"agree": 3, "disagree": 0}, "mean_absolute_difference_as_percent_of_the_mean_size": 13.6, "mean_absolute_difference_in_changes_between_members_as_percent_of_their_mean_size": 4.7}, "HSE06 against r²SCAN+rVV10": {"on_each_member's_sign": {"agree": 3, "disagree": 0}, "on_each_pair's_order": {"agree": 3, "disagree": 0}, "mean_difference": -7.37, "mean_absolute_difference_in_changes_between_members_as_percent_of_their_mean_size": 8.8}}}, {"quantity": "the barrier to uniform reversal across the cation planes, in meV per formula unit", "methods_and_checks": ["DFT, from structures that the learned potential PET-MAD proposed. Each semilocal functional has its own relaxations, and any other method is a single point on those of r²SCAN+rVV10. A film is a bulk cell, strained from its own composition's stress-free polar phase. A barrier is its top over the starting state, so it leaves out the larger climb from any lower structure on the way. Barriers have no measured values. The nearest checks against measurements follow, for r²SCAN+rVV10. The steepest slope of a uniform reversal's energy against its polarisation, on the route where it's least, against the coercive fields along c of (111) HfO2 films with Ce, Y or Zr: 7.7 times as large on 5 values (mark 50%). This missed our marks. Films switch by nuclei and moving walls."], "members": [{"member": "n = 0 (Hf32O64)", "note": "Its own record lists a doubt. In LDA the band across the cation planes settled on another way than in r²SCAN+rVV10, so its top (142.1 meV per formula unit) isn't counted as this route's barrier.", "r²SCAN+rVV10": 164.6, "r²SCAN": 173.9, "PBEsol": 168.0, "HSE06": 188.9, "RPA@r²SCAN": 181.8}, {"member": "n = 1 (Hf31CaO63)", "r²SCAN+rVV10": 147.4, "r²SCAN": 157.4, "PBEsol": 145.6, "LDA": 144.9, "HSE06": 166.1}, {"member": "n = 2 (Hf30Ca2O62)", "r²SCAN+rVV10": 133.6, "r²SCAN": 143.8, "PBEsol": 131.6, "LDA": 129.1, "HSE06": 151.1}], "agreement": {"margin": 2.0, "all methods": {"on_each_member's_sign": {"agree": 3, "disagree": 0}, "on_each_pair's_order": {"agree": 3, "disagree": 0}}, "r²SCAN against r²SCAN+rVV10": {"on_each_member's_sign": {"agree": 3, "disagree": 0}, "on_each_pair's_order": {"agree": 3, "disagree": 0}, "mean_difference": 9.83, "mean_absolute_difference_as_percent_of_the_mean_size": 6.6, "mean_absolute_difference_in_changes_between_members_as_percent_of_their_mean_size": 2.9}, "PBEsol against r²SCAN+rVV10": {"on_each_member's_sign": {"agree": 3, "disagree": 0}, "on_each_pair's_order": {"agree": 3, "disagree": 0}, "mean_difference": -0.133, "mean_absolute_difference_as_percent_of_the_mean_size": 1.6, "mean_absolute_difference_in_changes_between_members_as_percent_of_their_mean_size": 17.4}, "HSE06 against r²SCAN+rVV10": {"on_each_member's_sign": {"agree": 3, "disagree": 0}, "on_each_pair's_order": {"agree": 3, "disagree": 0}, "mean_difference": 20.2, "mean_absolute_difference_as_percent_of_the_mean_size": 13.6, "mean_absolute_difference_in_changes_between_members_as_percent_of_their_mean_size": 21.9}, "LDA against r²SCAN+rVV10": {"on_each_member's_sign": {"agree": 2, "disagree": 0}, "on_each_pair's_order": {"agree": 1, "disagree": 0}, "mean_difference": -3.5, "mean_absolute_difference_as_percent_of_the_mean_size": 2.5, "mean_absolute_difference_in_changes_between_members_as_percent_of_their_mean_size": 14.5}}}, {"quantity": "the barrier on the lowest free path found, in meV per formula unit", "methods_and_checks": ["DFT, from structures that the learned potential PET-MAD proposed. Each semilocal functional has its own relaxations, and any other method is a single point on those of r²SCAN+rVV10. A film is a bulk cell, strained from its own composition's stress-free polar phase. A barrier is its top over the starting state, so it leaves out the larger climb from any lower structure on the way. On a free path the rows of atoms needn't reverse in step, so its barrier depends on the cell's size. The main method is r²SCAN+rVV10. The other methods have only the saddle that is highest in the main one. Barriers have no measured values. The nearest checks against measurements follow, for r²SCAN+rVV10. The steepest slope of a uniform reversal's energy against its polarisation, on the route where it's least, against the coercive fields along c of (111) HfO2 films with Ce, Y or Zr: 7.7 times as large on 5 values (mark 50%). This missed our marks. Films switch by nuclei and moving walls."], "members": [{"member": "n = 0 (Hf32O64)", "r²SCAN+rVV10": 33.2, "r²SCAN": 34.0, "PBEsol": 32.2, "LDA": 34.0, "HSE06": 36.1}, {"member": "n = 1 (Hf31CaO63)", "r²SCAN+rVV10": 30.0, "r²SCAN": 30.4, "PBEsol": 28.6, "LDA": 30.5, "HSE06": 31.8}, {"member": "n = 2 (Hf30Ca2O62)", "note": "Its own record lists a doubt. In PET-MAD the free path passes through a structure 31 meV per formula unit below both polar states. The barrier that is given counts from the start, and the climb out of that structure is larger.", "r²SCAN+rVV10": 28.1, "r²SCAN": 27.4, "PBEsol": 25.9, "LDA": 28.7, "HSE06": 29.0}], "agreement": {"margin": 2.0, "all methods": {"on_each_member's_sign": {"agree": 3, "disagree": 0}, "on_each_pair's_order": {"agree": 2, "disagree": 0, "too_close_to_tell": 1}}, "r²SCAN against r²SCAN+rVV10": {"on_each_member's_sign": {"agree": 3, "disagree": 0}, "on_each_pair's_order": {"agree": 2, "disagree": 0, "too_close_to_tell": 1}, "mean_difference": 0.167, "mean_absolute_difference_as_percent_of_the_mean_size": 2.1, "mean_absolute_difference_in_changes_between_members_as_percent_of_their_mean_size": 29.4}, "PBEsol against r²SCAN+rVV10": {"on_each_member's_sign": {"agree": 3, "disagree": 0}, "on_each_pair's_order": {"agree": 2, "disagree": 0, "too_close_to_tell": 1}, "mean_difference": -1.53, "mean_absolute_difference_as_percent_of_the_mean_size": 5.0, "mean_absolute_difference_in_changes_between_members_as_percent_of_their_mean_size": 23.5}, "LDA against r²SCAN+rVV10": {"on_each_member's_sign": {"agree": 3, "disagree": 0}, "on_each_pair's_order": {"agree": 2, "disagree": 0, "too_close_to_tell": 1}, "mean_difference": 0.633, "mean_absolute_difference_as_percent_of_the_mean_size": 2.1, "mean_absolute_difference_in_changes_between_members_as_percent_of_their_mean_size": 5.9}, "HSE06 against r²SCAN+rVV10": {"on_each_member's_sign": {"agree": 3, "disagree": 0}, "on_each_pair's_order": {"agree": 2, "disagree": 0, "too_close_to_tell": 1}, "mean_difference": 1.87, "mean_absolute_difference_as_percent_of_the_mean_size": 6.1, "mean_absolute_difference_in_changes_between_members_as_percent_of_their_mean_size": 39.2}}}, {"quantity": "the polarisation that reverses by the tetragonal structure, in μC/cm²", "methods_and_checks": ["DFT, from structures that the learned potential PET-MAD proposed. Each semilocal functional has its own relaxations, and any other method is a single point on those of r²SCAN+rVV10. A film is a bulk cell, strained from its own composition's stress-free polar phase. The nearest checks against measurements follow, for r²SCAN+rVV10. The polarisation by the tetragonal route, against spontaneous ones inferred from Y-doped HfO2 films: 12% off on 3 values (mark 20%). This met our marks. That polarisation, against √3 times the remanent one of (111) HfO2 films with Ce, Y or Zr: 2.1 times as large on 5 values (mark 20%); the changes are 46% off; 2 of 2 go the right way. This missed our marks. A remanent value counts only the part of a film that is polar and switches."], "members": [{"member": "n = 0 (Hf32O64)", "r²SCAN+rVV10": 60.4, "r²SCAN": 58.7, "PBEsol": 60.4, "LDA": 62.2}, {"member": "n = 1 (Hf31CaO63)", "r²SCAN+rVV10": 55.2, "r²SCAN": 53.8, "PBEsol": 55.4, "LDA": 57.0}, {"member": "n = 2 (Hf30Ca2O62)", "r²SCAN+rVV10": 47.3, "r²SCAN": 46.8, "PBEsol": 47.8, "LDA": 48.5}], "agreement": {"margin": 0.3, "all methods": {"on_each_member's_sign": {"agree": 3, "disagree": 0}, "on_each_pair's_order": {"agree": 3, "disagree": 0}}, "r²SCAN against r²SCAN+rVV10": {"on_each_member's_sign": {"agree": 3, "disagree": 0}, "on_each_pair's_order": {"agree": 3, "disagree": 0}, "mean_difference": -1.2, "mean_absolute_difference_as_percent_of_the_mean_size": 2.2, "mean_absolute_difference_in_changes_between_members_as_percent_of_their_mean_size": 9.2}, "PBEsol against r²SCAN+rVV10": {"on_each_member's_sign": {"agree": 3, "disagree": 0}, "on_each_pair's_order": {"agree": 3, "disagree": 0}, "mean_difference": 0.233, "mean_absolute_difference_as_percent_of_the_mean_size": 0.4, "mean_absolute_difference_in_changes_between_members_as_percent_of_their_mean_size": 3.8}, "LDA against r²SCAN+rVV10": {"on_each_member's_sign": {"agree": 3, "disagree": 0}, "on_each_pair's_order": {"agree": 3, "disagree": 0}, "mean_difference": 1.6, "mean_absolute_difference_as_percent_of_the_mean_size": 2.9, "mean_absolute_difference_in_changes_between_members_as_percent_of_their_mean_size": 4.6}}}, {"quantity": "the polarisation that reverses across the cation planes, in μC/cm²", "methods_and_checks": ["DFT, from structures that the learned potential PET-MAD proposed. Each semilocal functional has its own relaxations, and any other method is a single point on those of r²SCAN+rVV10. A film is a bulk cell, strained from its own composition's stress-free polar phase. The nearest checks against measurements follow, for r²SCAN+rVV10. The polarisation by the tetragonal route, against spontaneous ones inferred from Y-doped HfO2 films: 12% off on 3 values (mark 20%). This met our marks. That polarisation, against √3 times the remanent one of (111) HfO2 films with Ce, Y or Zr: 2.1 times as large on 5 values (mark 20%); the changes are 46% off; 2 of 2 go the right way. This missed our marks. A remanent value counts only the part of a film that is polar and switches."], "members": [{"member": "n = 0 (Hf32O64)", "r²SCAN+rVV10": 66.7, "r²SCAN": 67.8, "PBEsol": 66.7, "LDA": 67.1}, {"member": "n = 1 (Hf31CaO63)", "r²SCAN+rVV10": 65.5, "r²SCAN": 66.3, "PBEsol": 65.5, "LDA": 66.0}, {"member": "n = 2 (Hf30Ca2O62)", "r²SCAN+rVV10": 64.1, "r²SCAN": 64.6, "PBEsol": 64.0, "LDA": 64.7}], "agreement": {"margin": 0.3, "all methods": {"on_each_member's_sign": {"agree": 3, "disagree": 0}, "on_each_pair's_order": {"agree": 3, "disagree": 0}}, "r²SCAN against r²SCAN+rVV10": {"on_each_member's_sign": {"agree": 3, "disagree": 0}, "on_each_pair's_order": {"agree": 3, "disagree": 0}, "mean_difference": 0.8, "mean_absolute_difference_as_percent_of_the_mean_size": 1.2, "mean_absolute_difference_in_changes_between_members_as_percent_of_their_mean_size": 23.1}, "PBEsol against r²SCAN+rVV10": {"on_each_member's_sign": {"agree": 3, "disagree": 0}, "on_each_pair's_order": {"agree": 3, "disagree": 0}, "mean_difference": -0.0333, "mean_absolute_difference_as_percent_of_the_mean_size": 0.1, "mean_absolute_difference_in_changes_between_members_as_percent_of_their_mean_size": 3.8}, "LDA against r²SCAN+rVV10": {"on_each_member's_sign": {"agree": 3, "disagree": 0}, "on_each_pair's_order": {"agree": 3, "disagree": 0}, "mean_difference": 0.5, "mean_absolute_difference_as_percent_of_the_mean_size": 0.8, "mean_absolute_difference_in_changes_between_members_as_percent_of_their_mean_size": 7.7}}}]}